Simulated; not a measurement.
{"formula": "LaNiAu", "space_group": "C2/m", "property": "orbital make-up of the electronic states", "method": {"name": "r²SCAN, with Löwdin's projections of the states", "program": "our DFT code", "known_error": "In our tests on 61 crystals, our DFT code and VASP agreed within 0.05 eV on a centre and 1 point on a share nine times in ten, but another choice of orbitals often changes a share by 10 to 60% of itself, and typically moves a centre by 0.1 eV, or by 0.3 for an early metal's d and 0.7 for a metal's p."}, "notes": ["Our DFT code projects the states on free atoms' orbitals, made orthogonal by Löwdin's method, and our own script averages over energy, so counts and shares are approximate.", "A shell's centre is the mean energy of the middle 80% of its filled states, over all its element's atoms, and its marks are the means around their 10% and 90% points. Its count includes its share of the bonds, so a formally empty shell has one too.", "Energies are from the Fermi level, and states are counted down to −12 eV, or −17 for La 5d. A shell may have gaps between its marks, so its centre is a mean and needn't be a level. Weight in a distant band can pull a mark far out, and the centre too.", "Densities of states are of both spins, and are converged to about 5%, except beside narrow peaks and in dips. Those at the Fermi level are averaged over about 0.1 eV, so beside a steep edge they take in its tail.", "The rest of the states lies in shells that aren't named, such as most elements' outer s, or in no orbital, as between the atoms. Most metals' empty p shells aren't projected on, so their neighbours' counts and shares take in part of that weight.", "The d shell of La is wide enough to take in part of the neighbours' states, so its weight in the filled states and at the Fermi level can be too high.", "The f shell of La is empty in the free atom, so its count is mixed in from other states, and its weight in the filled states and at the Fermi level depends much on the projection.", "These states are calculated without spin–orbit coupling, which would split Au 5d."], "structure": {"cell": {"a": 16.442, "b": 4.13, "c": 3.997, "beta": 101.48}, "sites": [["La", "4i", 0.1109, 0, 0.3478], ["Ni", "4i", 0.4643, 0, 0.2202], ["Au", "4i", 0.3062, 0, 0.08]], "relaxed_in": "r²SCAN", "starting_structure": "a calculated one from the Alexandria database"}, "values": {"filled_shells": {"La 5d": {"electrons_per_atom": 2.2, "centre_eV": -2.58, "lower_mark_eV": -5.4, "upper_mark_eV": -0.4}, "La 4f": {"electrons_per_atom": 0.2, "centre_eV": -2.15, "lower_mark_eV": -4.9, "upper_mark_eV": -0.4}, "Ni 3d": {"electrons_per_atom": 8.9, "centre_eV": -1.77, "lower_mark_eV": -2.8, "upper_mark_eV": -0.7}, "Au 5d": {"electrons_per_atom": 9.6, "centre_eV": -4.91, "lower_mark_eV": -6.0, "upper_mark_eV": -3.6}}, "states_at_the_fermi_level_per_eV_per_atom": 0.65, "mean_states_per_eV_per_atom_in_ranges_from_the_fermi_level": {"−1.5 to 0 eV": 1.14, "−0.3 to 0 eV": 0.61, "0 to 0.3 eV": 0.67, "0 to 1.5 eV": 0.92}, "shares_at_the_fermi_level_percent": {"La 5d": 40, "Ni 3d": 32, "Au 5d": 3, "La 4f": 3, "the rest": 22}, "states_at_the_fermi_level_per_eV_per_atom_of_its_element": {"La 5d": 0.78, "La 4f": 0.062, "Ni 3d": 0.63, "Au 5d": 0.063}}, "ground_state": {"method": "r²SCAN", "program": "our DFT code", "energy_above_hull_meV_per_atom": 63, "magnetic_order": "none"}, "notes_on_the_results": {"notes": ["Within 1.5 eV of the Fermi level the density of states, per eV and atom and averaged over about 0.1 eV, is highest (2.33) at −1.40 eV. It stays above half of that from −2.78 to −1.18 eV, which reaches beyond those 1.5 eV. Within 1.5 eV of the Fermi level it is lowest (0.57) at −0.20 eV."]}, "run_times": {"this_property": ["Our DFT code, r²SCAN single point with density of states (6 atoms, 9×9×9 k-mesh, 4,352-point k-mesh for the density of states): 45 s on 16 vCPUs (AMD EPYC)."]}}